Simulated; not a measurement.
{"property": "hyperfine couplings of a paramagnetic defect, as ESR and ENDOR would see them", "host": "Hf₀.₅Zr₀.₅O₂ in hafnia's polar orthorhombic form, with Hf and Zr in alternate (001) planes", "formula": "HfZrO4", "defect": "Y on a site of Hf next to an interstitial H", "symbol": "Y_Hf–H_i", "charge": 1, "spin_S": "1/2", "method": "Every coupling is calculated by DFT, and not measured, in the plane-wave PAW program VASP 6.6.1 (a patched build), with the tensors as in Szász, Hornos, Marsman and Gali (Phys. Rev. B 88, 075202). Each is under its method's name: the screened hybrid HSE06; DD-PBE0, an unscreened hybrid with a share of 1/ε∞ = 0.205 of exact exchange (with ε∞ from r²SCAN in our DFT code); the meta-GGA r²SCAN; or the GGA PBEsol. With less exact exchange a trapped carrier tends to spread further. The cell has 144 sites, on r²SCAN's lattice from our DFT code, with the Γ point alone, a cutoff of 400 eV and the PAW files H, Hf_sv, O, Y_sv and Zr_sv_GW. The starting structure and the spin came from an earlier search over sites, shapes and spins, in r²SCAN and HSE06 in our DFT code. HSE06 relaxed it at that spin, aiming at forces under 0.05 eV/Å. Each method was then made self-consistent at that one structure and spin, from HSE06's orbitals. The contact term includes VASP's perturbative term for the core's polarisation at O, which VASP finds with a GGA's potential in every method. It leaves out the frozen core's polarisation at Hf, Y and Zr. No quadrupole coupling is given for Hf, as the field gradient there depends too much on the PAW file or on spin–orbit coupling. The calculation is scalar-relativistic, with no spin–orbit coupling, and so has no g shift and no orbital term. It has no vibrations either. Nuclear spins, moments and abundances are from EasySpin's table, after Stone (IAEA INDC(NDS)-0658 and 0650).", "lab_check": "For nuclei other than transition-metal guests' own, the method passed its check against 73 measured couplings of 45 centres: HSE06's median error in a coupling's size was 7%, with 65 within 30%. DD-PBE0's was 7%, r²SCAN's 10% and PBEsol's 19%. HSE06's median error in 16 measured quadrupole couplings' sizes was 8%, and 58 of 71 centres had the point group of their source's model. Signs weren't checked, and many of the measured values were read from abstracts or from others' tables. Another 8 measured centres have no finished calculation.", "known_error": "In tests in HSE06 on a few centres, the largest coupling of the atom with the most spin changed by up to 7% in a cell twice as large (5 centres, in SiC, AlN, Si₃N₄ and HfO₂), by up to 3% with a higher cutoff and finer grids (9 centres), and by under 1% when relaxed further (10). In the first two of those tests, weaker couplings changed by up to 11% and 6%. All of those were at the Γ point. For five more centres in smaller cells of InGaZnO₄, In₂O₃ and ZnO, three of them at a mean-value point, the higher cutoff and finer grids changed none by over 4%. In narrower gaps the spin reaches further, and the errors are larger: for Se⁺ in Si, in PBEsol, 512 sites on a mesh changed the nearest Si's coupling by about 20%, and a weaker one by over a factor of two. Each PAW file was tested on a few small radicals or free ions, against all-electron X2C in PySCF in the same functional, with the coupling's operator by our own code. Each isotope below has VASP's error in a for the worst test with s-like spin, and for the worst with pure p or d spin, whose a comes from polarisation alone, where there was such a test. Those errors are percentages of the all-electron HSE06 value, and a positive one lies on the side away from zero. With p or d spin, much of r²SCAN's and PBEsol's difference from HSE06 in a is this error in the core's treatment, so b and the atoms' spins compare the functionals more fairly. The field gradients weren't tested in that way. Quadrupole couplings of B, Zn, Ga, Ge and In may be somewhat off. Searching 61 defects again, with three times the random moves, found a lower state at 7 of their 183 stable charges (4%).", "definitions": "Couplings are for H = S·A·I, with the state's whole spin S, and include the sign of the isotope's magnetic moment. The isotropic part a is the contact term. The axial part b is half of the dipolar principal value of largest size, so an axial tensor has a + 2b along its axis and a − b across it. At g = 2, 28.0 MHz splits a line by 1 mT. Vzz is the electric field gradient's principal value of largest size, and η is |Vxx − Vyy|/|Vzz|. In the methods other than HSE06, b and Vzz are from the principal values whose axes lie nearest to HSE06's. An atom's spin is the net spin, in electrons, of all the space that is nearer to it than to any other atom, so a vacancy's is shared among its neighbours. The parts by angular momentum are those within its PAW sphere, which misses much of a diffuse orbital and can take in some of a neighbour's. Places are in Å from the defect's middle. They and the axes are in the Cartesian frame of the primitive cell below. A small v is a vacancy.", "notes": ["A small a of Zr is rough, and wasn't used in finding the point group. The couplings were calculated with VASP's fine grid doubled. "], "structure_in_HSE06": {"in_words": "One Y lies on a 7-fold site of Hf, with 8 O at 2.14 to 3.06 Å and 1 H at 2.74 Å. One H lies between the sites, with 1 O at 0.97 Å. Those two atoms are 2.74 Å apart.", "atoms_as_element_x_y_z_spin": ["Y -1.34 -0.25 0.16 0.00", "H 1.34 0.25 -0.16 0.00", "O 0.64 0.80 -0.54 0.00", "O 2.44 -1.15 -1.08 0.00", "O -2.14 1.58 -0.63 0.00", "O -2.68 -1.30 1.51 0.00", "O 3.12 1.50 -0.49 0.01", "O -0.11 -1.64 -1.16 0.00", "O -2.91 -1.31 -1.12 0.00", "O 0.04 -1.60 1.48 0.00", "O -0.52 0.92 2.06 0.61", "Hf 1.42 2.65 0.17 0.00", "Zr 1.07 -0.29 -2.50 0.00", "O 1.75 1.44 1.93 0.33", "O 2.65 -1.21 1.43 0.00", "Hf 4.06 -0.21 0.17 0.00", "Hf 1.38 -2.59 0.17 0.00"]}, "spin_on_all_atoms_by_element": {"HSE06": {"H": 0.0, "Hf": -0.01, "O": 1.04, "Y": 0.0, "Zr": -0.03}, "DD-PBE0": {"H": 0.0, "Hf": -0.01, "O": 1.04, "Y": 0.0, "Zr": -0.03}, "r²SCAN": {"H": 0.0, "Hf": -0.01, "O": 1.04, "Y": 0.0, "Zr": -0.03}, "PBEsol": {"H": 0.0, "Hf": -0.01, "O": 1.03, "Y": 0.0, "Zr": -0.02}}, "isotopes": {"¹H": {"I": "1/2", "γ/2π_MHz/T": 42.577, "natural_abundance_percent": 99.9885, "tests_on_radicals": {"with s-like spin": {"all_electron_a_in_HSE06_MHz": 1440, "VASP's_error_percent": {"HSE06": 0, "r²SCAN": 1, "PBEsol": 0}}}}, "⁸⁹Y": {"I": "1/2", "γ/2π_MHz/T": -2.095, "natural_abundance_percent": 100.0, "tests_on_radicals": {"with pure d spin": "none", "with s-like spin": {"all_electron_a_in_HSE06_MHz": -782, "VASP's_error_percent": {"HSE06": 3, "r²SCAN": 4, "PBEsol": 3}}, "VASP's_error_in_b_in_HSE06_percent": 8}}, "¹⁷O": {"I": "5/2", "γ/2π_MHz/T": -5.774, "Q_barn": -0.0256, "natural_abundance_percent": 0.038, "tests_on_radicals": {"with s-like spin": {"all_electron_a_in_HSE06_MHz": -275, "VASP's_error_percent": {"HSE06": 3, "r²SCAN": 15, "PBEsol": 6}}, "with pure p spin": {"all_electron_a_in_HSE06_MHz": -58.8, "VASP's_error_percent": {"HSE06": 5, "r²SCAN": 69, "PBEsol": 19}}, "VASP's_error_in_b_in_HSE06_percent": 2}}, "⁹¹Zr": {"I": "5/2", "γ/2π_MHz/T": -3.975, "Q_barn": -0.176, "natural_abundance_percent": 11.22, "tests_on_radicals": {"with pure d spin": {"all_electron_a_in_HSE06_MHz": 241, "VASP's_error_percent": {"HSE06": 16, "r²SCAN": 58}}, "with s-like spin": {"all_electron_a_in_HSE06_MHz": -255, "VASP's_error_percent": {"HSE06": -12, "r²SCAN": -9, "PBEsol": -10}}, "VASP's_error_in_b_in_HSE06_percent": 0}}, "¹⁷⁷Hf": {"I": "7/2", "γ/2π_MHz/T": 1.728, "Q_barn": 3.37, "natural_abundance_percent": 18.6, "tests_on_radicals": {"with pure d spin": "none", "with s-like spin": {"all_electron_a_in_HSE06_MHz": 511, "VASP's_error_percent": {"HSE06": 10, "r²SCAN": 10, "PBEsol": 12}}, "VASP's_error_in_b_in_HSE06_percent": -7}}}, "about_the_shells": "No symmetry was imposed on the runs. The approximate point group has those of the crystal's operations that keep the nearby atoms within 0.07 Å (0.2 Å in a flexible network, if its bonds match), and the main spins and their couplings within 15%, in HSE06 or on a mesh if one was run. Spins and tensors are averaged over it, since the supercell and its k-point often have less symmetry than the defect. Where they split like nuclei by more than that, the group found is too low. A shell is the nuclei of one element that lie about as far from the defect's middle and whose principal values match within about 5% of the largest, by symmetry or by chance. Its values are their mean, and its place, neighbours and axis are those of one of them. Only the defect's own atoms, those with the most spin and the most strongly coupled are given, and none that lies nearly as close to the defect's image in the next cell. The values are for one frozen structure, whose spin can be gathered on fewer atoms than ESR finds. A real centre that hops or tunnels between like distortions shows their average, and one on another of the host's sites may differ.", "approximate_point_group": "C1", "shells": [{"nucleus": "¹H", "count": 1, "role": "the defect's own", "place_Å": "1.34 0.25 -0.16", "from_the_nearest_atom_with_the_most_spin_Å": 2.97, "neighbours": "1 O at 0.97 Å, 1 Hf at 2.42 Å, 1 Zr at 2.42 Å and 1 Y at 2.74 Å", "spin_on_each_atom": {"HSE06": -0.002, "DD-PBE0": -0.002, "r²SCAN": -0.001, "PBEsol": -0.001}, "isotropic_a_MHz": {"HSE06": -0.03, "DD-PBE0": -0.04, "r²SCAN": -0.09, "PBEsol": -0.14}, "axial_b_MHz": {"HSE06": 2.44, "DD-PBE0": 2.41, "r²SCAN": 2.28, "PBEsol": 1.98}, "principal_values_in_HSE06_MHz": [4.85, -3.53, -1.4], "axis_of_b_in_HSE06": "-0.28 0.40 0.87"}, {"nucleus": "⁸⁹Y", "count": 1, "role": "the defect's own", "place_Å": "-1.34 -0.25 0.16", "from_the_nearest_atom_with_the_most_spin_Å": 2.38, "neighbours": "8 O at 2.14 to 3.06 Å and 1 H at 2.74 Å", "spin_on_each_atom": {"HSE06": -0.001, "DD-PBE0": -0.001, "r²SCAN": -0.001, "PBEsol": -0.001}, "spin_in_its_sphere_in_HSE06": {"d": -0.002}, "isotropic_a_MHz": {"HSE06": 0.96, "DD-PBE0": 0.85, "r²SCAN": 0.99, "PBEsol": 0.79}, "axial_b_MHz": {"HSE06": -0.58, "DD-PBE0": -0.59, "r²SCAN": -0.59, "PBEsol": -0.57}, "principal_values_in_HSE06_MHz": [1.58, 1.51, -0.21], "axis_of_b_in_HSE06": "0.10 0.46 0.88"}, {"nucleus": "¹⁷O", "count": 1, "role": "the one with the most spin in HSE06", "place_Å": "-0.52 0.92 2.06", "neighbours": "2 Zr at 2.11 to 2.16 Å, 1 O at 2.34 Å and 1 Y at 2.38 Å", "spin_on_each_atom": {"HSE06": 0.613, "DD-PBE0": 0.59, "r²SCAN": 0.537, "PBEsol": 0.451}, "spin_in_its_sphere_in_HSE06": {"s": 0.011, "p": 0.511}, "isotropic_a_MHz": {"HSE06": -51.6, "DD-PBE0": -46.3, "r²SCAN": -76.0, "PBEsol": -26.7}, "core's_part_of_a_in_HSE06_MHz": 81.8, "axial_b_MHz": {"HSE06": -95.2, "DD-PBE0": -91.8, "r²SCAN": -83.8, "PBEsol": -68.2}, "principal_values_in_HSE06_MHz": [-242, 44.3, 42.9], "axis_of_b_in_HSE06": "0.85 0.49 -0.19", "quadrupole_coupling_eQVzz/h_MHz": {"HSE06": -10.4, "DD-PBE0": -9.94, "r²SCAN": -8.8, "PBEsol": -6.92}, "η_in_HSE06": 0.11}, {"nucleus": "¹⁷O", "count": 1, "place_Å": "1.75 1.44 1.93", "from_the_nearest_atom_with_the_most_spin_Å": 2.34, "neighbours": "2 Zr at 2.06 to 2.36 Å, 1 Hf at 2.16 Å and 1 O at 2.34 Å", "spin_on_each_atom": {"HSE06": 0.334, "DD-PBE0": 0.342, "r²SCAN": 0.342, "PBEsol": 0.325}, "spin_in_its_sphere_in_HSE06": {"s": 0.008, "p": 0.289}, "isotropic_a_MHz": {"HSE06": -43.4, "DD-PBE0": -39.8, "r²SCAN": -56.6, "PBEsol": -25.4}, "core's_part_of_a_in_HSE06_MHz": 46.8, "axial_b_MHz": {"HSE06": -54.2, "DD-PBE0": -55.2, "r²SCAN": -54.7, "PBEsol": -49.9}, "principal_values_in_HSE06_MHz": [-152, 11.5, 10.3], "axis_of_b_in_HSE06": "0.99 -0.09 -0.13", "quadrupole_coupling_eQVzz/h_MHz": {"HSE06": -5.35, "DD-PBE0": -5.45, "r²SCAN": -5.22, "PBEsol": -4.72}, "η_in_HSE06": 0.36}, {"nucleus": "¹⁷O", "count": 1, "place_Å": "-3.21 1.41 1.91", "from_the_nearest_atom_with_the_most_spin_Å": 2.74, "neighbours": "2 Zr at 2.08 to 2.15 Å, 1 Hf at 2.17 Å and 1 Y at 3.06 Å", "spin_on_each_atom": {"HSE06": 0.041, "DD-PBE0": 0.045, "r²SCAN": 0.06, "PBEsol": 0.075}, "spin_in_its_sphere_in_HSE06": {"s": 0.001, "p": 0.038}, "isotropic_a_MHz": {"HSE06": -7.09, "DD-PBE0": -6.78, "r²SCAN": -10.7, "PBEsol": -5.79}, "core's_part_of_a_in_HSE06_MHz": 6.15, "axial_b_MHz": {"HSE06": -7.33, "DD-PBE0": -7.81, "r²SCAN": -10.1, "PBEsol": -11.7}, "principal_values_in_HSE06_MHz": [-21.7, 0.38, 0.1], "axis_of_b_in_HSE06": "0.89 -0.44 -0.12", "quadrupole_coupling_eQVzz/h_MHz": {"HSE06": 0.68, "DD-PBE0": 0.67, "r²SCAN": 0.75, "PBEsol": 0.84}, "η_in_HSE06": 0.86}, {"nucleus": "⁹¹Zr", "count": 1, "place_Å": "1.09 -0.32 2.78", "from_the_nearest_atom_with_the_most_spin_Å": 2.16, "neighbours": "7 O at 2.06 to 2.24 Å", "spin_on_each_atom": {"HSE06": -0.022, "DD-PBE0": -0.021, "r²SCAN": -0.019, "PBEsol": -0.013}, "spin_in_its_sphere_in_HSE06": {"s": -0.003, "p": -0.001, "d": -0.016}, "isotropic_a_MHz": {"HSE06": 12.4, "DD-PBE0": 11.2, "r²SCAN": 11.0, "PBEsol": 9.17}, "axial_b_MHz": {"HSE06": -0.62, "DD-PBE0": -0.57, "r²SCAN": -0.49, "PBEsol": -0.31}, "principal_values_in_HSE06_MHz": [13.5, 12.6, 11.2], "axis_of_b_in_HSE06": "0.18 0.61 0.77", "quadrupole_coupling_eQVzz/h_MHz": {"HSE06": 29.9, "DD-PBE0": 30.1, "r²SCAN": 30.7, "PBEsol": 31.3}, "η_in_HSE06": 0.21}, {"nucleus": "⁹¹Zr", "count": 1, "place_Å": "-1.61 2.59 2.74", "from_the_nearest_atom_with_the_most_spin_Å": 2.11, "neighbours": "7 O at 2.09 to 2.27 Å", "spin_on_each_atom": {"HSE06": -0.01, "DD-PBE0": -0.009, "r²SCAN": -0.011, "PBEsol": -0.008}, "spin_in_its_sphere_in_HSE06": {"s": -0.002, "p": -0.001, "d": -0.008}, "isotropic_a_MHz": {"HSE06": 10.8, "DD-PBE0": 10.0, "r²SCAN": 9.76, "PBEsol": 8.08}, "axial_b_MHz": {"HSE06": 0.38, "DD-PBE0": 0.34, "r²SCAN": 0.3, "PBEsol": 0.21}, "principal_values_in_HSE06_MHz": [11.5, 10.5, 10.3], "axis_of_b_in_HSE06": "0.74 -0.60 -0.31", "quadrupole_coupling_eQVzz/h_MHz": {"HSE06": -19.7, "DD-PBE0": -19.8, "r²SCAN": -19.8, "PBEsol": -20.8}, "η_in_HSE06": 0.53}, {"nucleus": "¹⁷⁷Hf", "count": 1, "place_Å": "1.42 2.65 0.17", "from_the_nearest_atom_with_the_most_spin_Å": 3.22, "neighbours": "7 O at 2.07 to 2.16 Å and 1 H at 2.42 Å", "spin_on_each_atom": {"HSE06": -0.005, "DD-PBE0": -0.005, "r²SCAN": -0.005, "PBEsol": -0.004}, "spin_in_its_sphere_in_HSE06": {"d": -0.005}, "isotropic_a_MHz": {"HSE06": -5.41, "DD-PBE0": -5.22, "r²SCAN": -5.58, "PBEsol": -4.6}, "axial_b_MHz": {"HSE06": -0.17, "DD-PBE0": -0.16, "r²SCAN": -0.15, "PBEsol": -0.11}, "principal_values_in_HSE06_MHz": [-5.75, -5.32, -5.17], "axis_of_b_in_HSE06": "0.68 -0.55 0.48"}], "agreement_between_methods": {"about": "Each is against HSE06. The overlap is 1 − Σ|s − s′|/Σ(|s| + |s′|) over all atoms, and is 1 where their spins are the same. The counts and the mean are over the shells above that have a principal value of 5 MHz or more in HSE06, and the mean is of the changes' sizes, in the principal value whose axis lies nearest to that of HSE06's largest. DD-PBE0 has nearly HSE06's share of exact exchange in this host, so their agreement is little test.", "DD-PBE0": {"overlap_of_the_atoms'_spins": 0.98, "shells_with_the_same_sign_of_a": "6 of 6", "same_strongest_shell": true, "mean_change_in_the_largest_principal_value_percent": 5}, "r²SCAN": {"overlap_of_the_atoms'_spins": 0.93, "shells_with_the_same_sign_of_a": "6 of 6", "same_strongest_shell": true, "mean_change_in_the_largest_principal_value_percent": 13}, "PBEsol": {"overlap_of_the_atoms'_spins": 0.84, "shells_with_the_same_sign_of_a": "6 of 6", "same_strongest_shell": true, "mean_change_in_the_largest_principal_value_percent": 26}}, "host_crystal": {"space_group": "Pc", "primitive_cell_Å": ["0.0000 5.0511 0.0000", "-0.0077 0.0000 5.0781", "5.2654 0.0000 -0.0080"], "supercell_matrix": [[-2, 1, -1], [1, -2, -1], [-1, -2, 1]], "nearest_image_Å": 12.5}, "run_times": ["a rough start in PBEsol or PBEsol+U, an HSE06 relaxation, and the couplings in HSE06 and then in the three other methods, in VASP (145 atoms): 10,422 s on 16 vCPUs (Intel Xeon)."]}